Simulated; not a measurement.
{"formula": "Na2CrCl4", "space_group": "P2_1/c", "property": "Bader charges", "method": {"name": "r²SCAN+U (U = 1 eV on Cr), with Bader's analysis of the density", "program": "our DFT code", "known_error": "In our tests on over 100 crystals, our DFT code's and VASP's mean charges of an element differed by 0.01 e in the median, and by about 0.3 e at most, in perchlorates, where our DFT code's match a calculation with all the electrons."}, "notes": ["A Bader charge is not an oxidation state: in a salt it's usually smaller, and in an alloy it also counts how the atoms share the space.", "Our own script averages the atoms' charges, and gives any maximum of the density on a bond between two like atoms of a non-metal or metalloid to those atoms.", "The remaining notes are on the crystal's structure and ground state.", "In our tests on five chlorides and bromides, the gap in r²SCAN with a U was up to 1.5 eV too narrow.", "r²SCAN+U can choose the wrong magnetic order, or give one to a crystal that really has none."], "values": {"mean_charges_e": {"Na": 0.89, "Cr": 1.39, "Cl": -0.79}, "mean_basin_volumes_Å3": {"Na": 9.6, "Cr": 12.1, "Cl": 31.1}}, "structure": {"cell": {"a": 3.948, "b": 11.529, "c": 6.939, "beta": 92.33}, "sites": [["Na", "4e", 0.4845, 0.1816, 0.5941], ["Cr", "2a", 0, 0, 0], ["Cl", "4e", 0.0106, 0.6963, 0.6158], ["Cl", "4e", 0.44, 0.0473, 0.2421]], "relaxed_in": "r²SCAN+U (U = 1 eV on Cr)", "starting_structure": "a measured one from the Crystallography Open Database"}, "ground_state": {"method": "r²SCAN+U", "program": "our DFT code", "energy_above_hull_meV_per_atom": 4, "magnetic_order": "antiferromagnetic"}, "run_times": {"this_property": ["Our DFT code, r²SCAN+U single point with Bader charges (28 atoms, 72 k-points, spin-polarised): 45 s on 16 vCPUs (AMD EPYC)."]}}